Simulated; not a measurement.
{"formula": "V6O13", "space_group": "C2/m", "property": "the elastic constants, and the bulk, shear and Young's moduli", "method": {"name": "small strains, starting from the crystal as relaxed in BLYP", "program": "our DFT code", "run_in": "BLYP", "as_run": ["Our DFT code strained the relaxed crystal, in BLYP."], "by_quantity": ["bulk modulus: BLYP, Hill's mean"], "in_general": "The cell is strained slightly along each independent direction, its atoms are relaxed, and the elastic constants are read from the stresses, in the ground state's own method and magnetic order. The moduli are Hill's means for a dense polycrystal at 0 K. They say how a perfect crystal gives at first, and nothing of when it yields or breaks. Our DFT code, VASP or ABINIT gives the forces and stresses, and our own scripts fit the constants to them. Outside our DFT code they also relax the atoms, and they correct VASP's stress for its cutoff.", "caveats": ["The ground state's runs didn't search the filling of the open d or f shell, so a state of lower energy, perhaps with a gap, may have been missed."]}, "notes": ["Our DFT code strained the relaxed crystal, in BLYP."], "caution": "Some of these results are doubtful; see the notes after them.", "structure": {"cell": {"a": 12.045, "b": 3.692, "c": 10.46, "beta": 100.72}, "sites": [["V", "4i", 0.0881, 0, 0.6442], ["V", "4i", 0.146, 0, -0.0016], ["V", "4i", 0.2072, 0, 0.3572], ["O", "2a", 0, 0, 0], ["O", "4i", 0.0625, 0, 0.4029], ["O", "4i", 0.112, 0, 0.8064], ["O", "4i", 0.1745, 0, 0.1967], ["O", "4i", 0.2533, 0, 0.5997], ["O", "4i", 0.32, 0, 0.9989], ["O", "4i", 0.3779, 0, 0.3812]], "relaxed_in": "BLYP", "starting_structure": "a measured one from the Crystallography Open Database"}, "values": {"bulk_modulus_in_GPa": 132, "shear_modulus_in_GPa": 56, "Young's_modulus_in_GPa": 148}, "notes_on_the_results": {"notes": ["Elastic constants in GPa (atoms relaxed under strains of about 2%, x along a and y in the plane of a and b): C₁₁ = 266, C₁₂ = 153, C₁₃ = 85.0, C₂₂ = 309, C₂₃ = 90.8, C₃₃ = 120, C₄₄ = 57.3, C₅₅ = 59.1, C₆₆ = 53.2, C₁₅ = 4.2, C₂₅ = −0.8, C₃₅ = 3.8, C₄₆ = −1.5.", "A polycrystal, by Hill's mean: bulk modulus 132 GPa, shear modulus 56.2 GPa, Young's modulus 148 GPa, Poisson's ratio 0.31.", "A strain moves atoms by up to 0.06 Å, so a constant may depend on the strain's size."]}, "run_times": {"this_calculation": ["Our DFT code, BLYP relaxation in a fixed cell for the elastic constants, 9 runs (19 atoms, 1,125 k-points, spin-polarised): from 2.4 min (3 steps) to 19 min (7 steps) on 16 vCPUs, summing to 1.9 h.", "Our DFT code, BLYP single point for the elastic constants (19 atoms, 1,125 k-points, spin-polarised): 77 s on 16 vCPUs (AMD EPYC).", "Together these used 31 vCPU-hours."]}}